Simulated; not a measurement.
{"formula": "SiAs2", "space_group": "Pbam", "property": "Seebeck coefficient against doping and temperature", "of": {"carriers": "holes"}, "method": {"name": "Boltzmann equation at a constant relaxation time, on r²SCAN's bands with spin–orbit coupling and without rVV10", "program": "The DFT code and BoltzTraP2 26.3.1", "known_error": "In our only tests with gaps over 1 eV in r²SCAN, on three oxides and TiCoSb, whose gaps reach 2.2 eV, it fell short of all 14 measured coefficients, typically by a third. Our checks add no k-points between the lines that a note describes, so a value can occasionally be off by several times what they show, above all where many bands cross near an edge, as in a supercell."}, "notes": ["Each mass is that of one parabolic band with as many holes and the same conductivity or Seebeck coefficient.", "The values without an axis are for grains of all orientations side by side.", "While one sign of carrier conducts, the coefficient depends on how the relaxation time changes with energy, and not on its length. The second set of values has scattering in proportion to the density of states, which in doped crystals missed measurements by more, nearly always falling short, and sometimes had the wrong sign.", "Doping only moves the Fermi level in the static crystal's bands, which is crude at 10²¹ per cm³. Phonon drag and polarons are left out, and whether the crystal can be so doped or so heated isn't calculated.", "The remaining notes are on the crystal's structure and ground state.", "The gap in r²SCAN+rVV10 is typically 20 to 30% too narrow, by our tests."], "caution": "Some of these results are doubtful; see the notes after them.", "values": {"net_doping_per_cm3": [1e+18, 1e+19, 1e+20, 1e+21], "seebeck_coefficient_microvolt_per_K": {"300 K": [429, 238, 98, 28], "600 K": [552, 357, 186, 63], "900 K": [614, 430, 243, 93]}, "seebeck_coefficient_with_scattering_by_density_of_states_microvolt_per_K": {"300 K": [369, 179, 27, 25], "600 K": [463, 267, 90, 34], "900 K": [523, 333, 148, 45]}, "seebeck_coefficient_by_axis_microvolt_per_K": {"a": {"300 K": [421, 230, 82, -1], "600 K": [525, 329, 152, 32], "900 K": [586, 392, 204, 63]}, "b": {"300 K": [446, 257, 126, 30], "600 K": [590, 395, 220, 62], "900 K": [648, 459, 268, 91]}, "c": {"300 K": [444, 253, 119, 49], "600 K": [589, 394, 223, 86], "900 K": [637, 471, 283, 117]}}, "conductivity_over_relaxation_time_1e18_per_ohm_m_s": {"300 K": [0.056, 0.55, 4.5, 23], "600 K": [0.043, 0.42, 3.7, 22], "900 K": [0.034, 0.33, 3.1, 21]}, "conductivity_over_relaxation_time_by_axis_1e18_per_ohm_m_s": {"a": {"300 K": [0.11, 1.1, 8.0, 21], "600 K": [0.074, 0.72, 5.8, 20], "900 K": [0.05, 0.48, 4.2, 20]}, "b": {"300 K": [0.025, 0.24, 2.5, 21], "600 K": [0.024, 0.24, 2.3, 19], "900 K": [0.022, 0.22, 2.1, 17]}, "c": {"300 K": [0.034, 0.34, 3.2, 28], "600 K": [0.031, 0.31, 3.0, 27], "900 K": [0.03, 0.29, 2.9, 26]}}, "undoped_seebeck_coefficient_microvolt_per_K": {"600 K": -294, "900 K": -218}, "undoped_seebeck_coefficient_with_scattering_by_density_of_states_microvolt_per_K": {"600 K": null, "900 K": -21}, "undoped_seebeck_coefficient_by_axis_microvolt_per_K": {"a": {"600 K": 613, "900 K": 339}, "b": {"600 K": null, "900 K": null}, "c": {"600 K": -820, "900 K": -546}}, "undoped_conductivity_over_relaxation_time_1e18_per_ohm_m_s": {"600 K": 6.4e-05, "900 K": 0.0057}, "undoped_conductivity_over_relaxation_time_by_axis_1e18_per_ohm_m_s": {"a": {"600 K": 5.6e-05, "900 K": 0.0046}, "b": {"600 K": 3e-05, "900 K": 0.0028}, "c": {"600 K": 0.00011, "900 K": 0.0098}}, "undoped_carriers_of_each_sign_per_cm3": {"600 K": 580000000000000.0, "900 K": 6.7e+16}, "fermi_level_below_the_valence_band_top_eV": {"300 K": [-0.06, 0.0, 0.11, 0.29], "600 K": [-0.2, -0.08, 0.06, 0.29], "900 K": [-0.36, -0.19, 0.01, 0.27]}, "conductivity_mass_in_electron_masses": {"300 K": [0.5, 0.51, 0.62, 1.2], "600 K": [0.65, 0.66, 0.76, 1.3], "900 K": [0.84, 0.85, 0.92, 1.3]}, "seebeck_mass_in_electron_masses": {"300 K": [0.61, 0.62, 0.76, 0.94], "600 K": [0.79, 0.8, 0.91, 1.1], "900 K": [0.94, 0.94, 1.0, 1.1]}, "highest_power_factor_over_relaxation_time_1e10_W_per_m_K2_s": {"300 K": 5.8, "600 K": 14, "900 K": 23}, "doping_at_that_power_factor_per_cm3": {"300 K": 3e+20, "600 K": 3e+20, "900 K": 4e+20}, "seebeck_coefficient_at_that_power_factor_microvolt_per_K": {"300 K": 71, "600 K": 130, "900 K": 156}, "with_a_coefficient_of_at_least_100_microvolt_per_K": {"highest_power_factor_over_relaxation_time_1e10_W_per_m_K2_s": {"300 K": 4.4}, "doping_at_that_power_factor_per_cm3": {"300 K": 9e+19}, "seebeck_coefficient_at_that_power_factor_microvolt_per_K": {"300 K": 101}}, "gap_of_these_bands_eV": 1.19}, "structure": {"cell": {"a": 10.171, "b": 15.047, "c": 3.65}, "sites": [["Si", "4g", 0.0918, 0.1462, 0], ["Si", "4h", 0.1897, 0.7641, 0.5], ["As", "4g", 0.1671, 0.2942, 0], ["As", "4g", 0.2277, 0.5449, 0], ["As", "4h", 0.0472, 0.8896, 0.5], ["As", "4h", 0.0983, 0.6141, 0.5]], "relaxed_in": "r²SCAN+rVV10", "starting_structure": "a calculated one from the Materials Project"}, "ground_state": {"method": "r²SCAN+rVV10", "program": "dft", "energy_above_hull_meV_per_atom": 0, "magnetic_order": "none"}, "notes_on_the_results": {"notes": ["The undoped crystal's own electrons and holes change the coefficient by 10 μV/K or more up to 10¹⁸ per cm³ at 900 K, and the second set's often at heavier doping and lower temperature too. Those values hang on the gap, and on giving electrons and holes the same relaxation time. r²SCAN usually makes a gap too narrow. HSE06 gives these bands a gap of 1.50 eV.", "The bands have a gap of 1.19 eV, against a gap of 1.19 eV without spin–orbit coupling.", "The sums count the calculated bands' states within 1.2 eV of the band edges, with BoltzTraP2's limit on the Fermi function's argument (fd._FD_XMAX) set to 60. For the second set, our script finds the mean squared velocity at each energy in bins of 0.005 meV, on up to eight randomly shifted k-meshes.", "BoltzTraP2 interpolated the bands from 1,175 k-points that symmetry leaves distinct, and misses further points near the edges by about 1 meV. The crystal's lattice planes lie up to 15.0 Å apart, so each k-point near a band edge was put on a line of 16 across the zone, at right angles to those planes. As a check, the sums were repeated with lines of half as many, and with a Fourier series that is smoother from one line to the next, each time with other random shifts. That changes the given tables of Seebeck coefficients and conductivities by 5% or less, with a coefficient's size taken as at least 86 μV/K and at most 500. Any that it changes by over 5%, or doesn't give, is null, as is an axis's coefficient wherever its conductivity is. So is any mass or power factor that rests on one, or itself changes by over 10%, or whose best doping isn't settled.", "The undoped values hang on the gap, and the coefficient above all on the assumption that electrons and holes have the same relaxation time. At 600 and 900 K they hold only for a perfect crystal, since a real one's defects can outnumber so few carriers. At 300 K so few carriers cross the gap that they aren't given.", "The highest power factor is sought among the dopings of 10¹⁷ to 10²¹ per cm³ that give the coefficient the carriers' own sign, and leave the Fermi level within 0.5 eV of the gap. At 300 K its coefficient is under 100 μV/K in size, so the carriers' own conduction of heat would leave a poor thermoelectric."]}, "run_times": {"this_property": ["r²SCAN single point (24 atoms, 20 k-points): 8 s on 16 vCPUs (AMD EPYC).", "r²SCAN single point (24 atoms, 72 k-points): 31 s on 4 vCPUs (Intel Xeon 6975P-C).", "r²SCAN single point with band energies, 3 runs (24 atoms, 20 k-points): from 23 s (bands at 15 k-points) to 31 s (bands at 7 k-points) on 4 vCPUs, summing to 84 s.", "r²SCAN+SOC single point with band energies (24 atoms, 20 k-points, bands at 22 k-points): 81 s on 4 vCPUs (Intel Xeon 6975P-C).", "r²SCAN+SOC single point with band energies, 8 runs (24 atoms, 20 k-points): from 1.8 min (bands at 89 k-points) to 6.4 min (bands at 129 k-points) on 16 vCPUs, summing to 30 min.", "r²SCAN+SOC single point with band energies, 2 runs (24 atoms, 20 k-points): 6 s (bands at 89 k-points) and 7 s (bands at 141 k-points) on one H100 GPU.", "BoltzTraP2, band interpolation and Boltzmann transport, 3 runs (24 atoms, 20 bands): from 27 s (790 irreducible k-points) to 30 s (1,175 irreducible k-points) on 4 vCPUs (AMD EPYC), summing to 84 s.", "Together these used 8.4 vCPU-hours and 13 s of an H100."]}}